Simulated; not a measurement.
{"formula": "Ba5Se4S", "space_group": "Immm", "property": "Seebeck coefficient against doping and temperature", "of": {"carriers": "holes"}, "method": {"name": "Boltzmann equation at a constant relaxation time, on HSE06's bands with spin–orbit coupling, as our own script fitted them to its levels and r²SCAN's", "program": "The DFT code and BoltzTraP2 26.3.1", "known_error": "In our only tests with gaps over 1 eV in r²SCAN, on three oxides and TiCoSb, whose gaps reach 2.2 eV, it fell short of all 14 measured coefficients, typically by a third. Our checks add no k-points between the lines that a note describes, so a value can occasionally be off by several times what they show, above all where many bands cross near an edge, as in a supercell."}, "notes": ["Each mass is that of one parabolic band with as many holes and the same conductivity or Seebeck coefficient.", "The values without an axis are for grains of all orientations side by side.", "While one sign of carrier conducts, the coefficient depends on how the relaxation time changes with energy, and not on its length. The second set of values has scattering in proportion to the density of states, which in doped crystals missed measurements by more, nearly always falling short, and sometimes had the wrong sign.", "Doping only moves the Fermi level in the static crystal's bands, which is crude at 10²¹ per cm³. Phonon drag and polarons are left out, and whether the crystal can be so doped or so heated isn't calculated.", "The remaining notes are on the crystal's structure and ground state.", "The gap in r²SCAN+rVV10 is typically 20 to 30% too narrow, by our tests."], "caution": "Some of these results are doubtful; see the notes after them.", "values": {"net_doping_per_cm3": [1e+18, 1e+19, 1e+20, 1e+21], "seebeck_coefficient_microvolt_per_K": {"300 K": [538, 342, 164, 65], "600 K": [651, 454, 264, 118], "900 K": [723, 525, 331, 161]}, "seebeck_coefficient_with_scattering_by_density_of_states_microvolt_per_K": {"300 K": [460, 267, 103, -4], "600 K": [565, 368, 179, 35], "900 K": [630, 432, 238, 74]}, "seebeck_coefficient_by_axis_microvolt_per_K": {"a": {"300 K": [537, 341, 163, 70], "600 K": [653, 455, 265, 118], "900 K": [722, 524, 330, 157]}, "b": {"300 K": [542, 347, 172, 69], "600 K": [663, 465, 275, 126], "900 K": [734, 536, 342, 169]}, "c": {"300 K": [533, 336, 153, 49], "600 K": [632, 435, 244, 99], "900 K": [704, 506, 312, 149]}}, "conductivity_over_relaxation_time_1e18_per_ohm_m_s": {"300 K": [0.036, 0.35, 3.4, 25], "600 K": [0.03, 0.3, 2.9, 22], "900 K": [0.024, 0.24, 2.3, 20]}, "conductivity_over_relaxation_time_by_axis_1e18_per_ohm_m_s": {"a": {"300 K": [0.034, 0.34, 3.2, 24], "600 K": [0.028, 0.28, 2.7, 22], "900 K": [0.023, 0.23, 2.2, 19]}, "b": {"300 K": [0.042, 0.42, 4.1, 33], "600 K": [0.037, 0.37, 3.6, 31], "900 K": [0.032, 0.32, 3.1, 28]}, "c": {"300 K": [0.031, 0.31, 2.9, 17], "600 K": [0.023, 0.23, 2.2, 14], "900 K": [0.017, 0.17, 1.7, 13]}}, "fermi_level_below_the_valence_band_top_eV": {"300 K": [-0.09, -0.03, 0.05, 0.2], "600 K": [-0.25, -0.13, 0.0, 0.17], "900 K": [-0.44, -0.27, -0.08, 0.14]}, "conductivity_mass_in_electron_masses": {"300 K": [0.79, 0.79, 0.83, 1.1], "600 K": [0.95, 0.95, 0.99, 1.3], "900 K": [1.2, 1.2, 1.2, 1.4]}, "seebeck_mass_in_electron_masses": {"300 K": [1.4, 1.4, 1.5, 2.2], "600 K": [1.7, 1.7, 1.8, 2.2], "900 K": [2.0, 2.0, 2.0, 2.3]}, "highest_power_factor_over_relaxation_time_1e10_W_per_m_K2_s": {"300 K": 10, "600 K": 31, "900 K": 51}, "doping_at_that_power_factor_per_cm3": {"300 K": 1e+21, "600 K": 1e+21, "900 K": 1e+21}, "seebeck_coefficient_at_that_power_factor_microvolt_per_K": {"300 K": 65, "600 K": 119, "900 K": 161}, "with_a_coefficient_of_at_least_100_microvolt_per_K": {"highest_power_factor_over_relaxation_time_1e10_W_per_m_K2_s": {"300 K": 9.6}, "doping_at_that_power_factor_per_cm3": {"300 K": 2e+20}, "seebeck_coefficient_at_that_power_factor_microvolt_per_K": {"300 K": 128}}, "gap_of_these_bands_eV": 2.7}, "structure": {"cell": {"a": 4.64, "b": 6.57, "c": 23.216}, "sites": [["Ba", "2a", 0, 0, 0], ["Ba", "4i", 0, 0, 0.2007], ["Ba", "4i", 0, 0, 0.4036], ["Se", "4j", 0.5, 0, 0.0996], ["Se", "4j", 0.5, 0, 0.3016], ["S", "2d", 0.5, 0, 0.5]], "relaxed_in": "r²SCAN+rVV10", "starting_structure": "a calculated one from the Alexandria database"}, "ground_state": {"method": "r²SCAN+rVV10", "program": "dft", "energy_above_hull_meV_per_atom": 4, "magnetic_order": "none"}, "notes_on_the_results": {"notes": ["The bands are r²SCAN's, corrected by a fit to HSE06's own levels at 36 k-points. Near the edges the fit misses a point that is left out of it by about 2 meV, on average.", "The bands have a gap of 2.70 eV, against a gap of 2.25 eV in r²SCAN with spin–orbit coupling.", "Within 0.3 eV of their top, the valence bands have maxima at Γ (one valley), at Γ (one valley, 0.02 eV lower), at the zone-boundary point k = (0.5, 0, 0.5) (one valley, 0.18 eV lower), at the zone-boundary point k = (0, 0, 1) (one valley, 0.20 eV lower) and further off at other points. Here k is in the reciprocal axes of the conventional cell. Valleys with a barrier of under 15 meV between them count as one. Where two bands cross, the interpolation can make the crossing look like a valley.", "The sums count the calculated bands' states within 1.2 eV of the band edges, with BoltzTraP2's limit on the Fermi function's argument (fd._FD_XMAX) set to 60. For the second set, our script finds the mean squared velocity at each energy in bins of 0.005 meV, on up to eight randomly shifted k-meshes.", "BoltzTraP2 interpolated the bands from 794 k-points that symmetry leaves distinct, and misses further points near the edges by about 1 meV. The crystal's lattice planes lie up to 11.6 Å apart, so each k-point near a band edge was put on a line of 16 across the zone, at right angles to those planes. As a check, the sums were repeated with lines of half as many, and with a Fourier series that is smoother from one line to the next, each time with other random shifts. That changes the given tables of Seebeck coefficients and conductivities by 2% or less, with a coefficient's size taken as at least 86 μV/K and at most 500.", "The highest power factor is sought among the dopings of 10¹⁷ to 10²¹ per cm³ that give the coefficient the carriers' own sign, and leave the Fermi level within 0.5 eV of the gap. At 300 and 900 K it is still rising at one of those limits. At 300 K its coefficient is under 100 μV/K in size, so the carriers' own conduction of heat would leave a poor thermoelectric."]}, "run_times": {"this_property": ["r²SCAN single point, 2 runs (10 atoms): 9 s (25 k-points) and 16 s (120 k-points) on 4 vCPUs (AMD EPYC).", "r²SCAN single point with band energies, 2 runs (10 atoms, 25 k-points): 10 s (bands at 13 k-points) and 20 s (bands at 59 k-points) on 4 vCPUs (AMD EPYC).", "r²SCAN+SOC single point with band energies, 5 runs (10 atoms, 25 k-points): from 16 s (bands at 6 k-points) to 83 s (bands at 118 k-points) on 16 vCPUs (Intel Xeon), summing to 4.8 min.", "r²SCAN+SOC single point with band energies (10 atoms, 25 k-points, bands at 3 k-points): 23 s on 4 vCPUs (Intel Xeon).", "Gaussian-process model of a hybrid's correction to the bands, 3 runs: 2 s each on 4 vCPUs (AMD EPYC), summing to 6 s.", "HSE06+SOC single point with band energies, 2 runs (10 atoms, 15 k-points, light settings): 2.5 min (bands at 12 k-points) and 4.2 min (bands at 18 k-points) on 16 vCPUs (Intel Xeon).", "r²SCAN+SOC single point with band energies, 5 runs (10 atoms, 25 k-points, bands at 103 k-points): 46 s to 1.8 min each on 16 vCPUs (Intel Xeon), summing to 6.1 min.", "BoltzTraP2, band interpolation and Boltzmann transport, 3 runs (10 atoms, 17 bands): from 25 s to 42 s (both of those: 794 irreducible k-points) on 4 vCPUs (AMD EPYC), summing to 96 s.", "BoltzTraP2, band interpolation and search for valleys (10 atoms, 17 bands, 285 irreducible k-points): 6 s on 4 vCPUs (AMD EPYC).", "Together these used 4.9 vCPU-hours."]}}